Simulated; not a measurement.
{"formula": "CeY2I6", "space_group": "C2/m", "property": "orbital make-up of the electronic states", "method": {"name": "r²SCAN+rVV10, with Löwdin's projections of the states", "program": "our DFT code", "known_error": "In our tests on 61 crystals, our DFT code and VASP agreed within 0.05 eV on a centre and 1 point on a share nine times in ten, but another choice of orbitals often changes a share by 10 to 60% of itself, and typically moves a centre by 0.1 eV, or by 0.3 for an early metal's d and 0.7 for a metal's p."}, "notes": ["Our DFT code projects the states on free atoms' orbitals, made orthogonal by Löwdin's method, and our own script averages over energy, so counts and shares are approximate.", "A shell's centre is the mean energy of the middle 80% of its filled states, over all its element's atoms, and its marks are the means around their 10% and 90% points. Its count includes its share of the bonds, so a formally empty shell has one too.", "The shares of the highest filled and the lowest empty state are means over any states that are degenerate with them. Those within 0.3 eV can differ, since a flatter band nearby can outweigh that state.", "The rest of the states lies in shells that aren't named, such as most elements' outer s, or in no orbital, as between the atoms. Most metals' empty p shells aren't projected on, so their neighbours' counts and shares take in part of that weight.", "The d shells of Ce and Y are wide enough to take in part of the neighbours' states, so their weight in the filled states can be too high.", "These states are calculated without spin–orbit coupling, which would split Ce 4f and I 5p, and could mix or swap the make-up of the band edges.", "The remaining notes are on the crystal's structure and ground state.", "r²SCAN leaves the 4f electron of trivalent Ce at the Fermi level, which can make an insulator a metal. A partly filled 4f shell has several states in r²SCAN, and a calculation can end in one that is up to 0.1 eV per atom above the lowest.", "Beside the open 4f shell of trivalent Ce, Eu or Yb, the gap in r²SCAN+rVV10 usually opens at the 4f levels, and was 4 to 8 times too narrow in our tests on five oxides.", "With spin–orbit coupling a gap in r²SCAN+rVV10 is usually too narrow, so it needn't be nearer the real one than the gap without.", "r²SCAN+rVV10 can choose the wrong magnetic order, or give one to a crystal that really has none."], "values": {"filled_shells": {"Ce 5d": {"electrons_per_atom": 2.2, "centre_eV": null, "lower_mark_eV": null, "upper_mark_eV": -0.3}, "Ce 4f": {"electrons_per_atom": 1.3, "centre_eV": -0.09, "lower_mark_eV": -1.2, "upper_mark_eV": 0.0}, "Y 4d": {"electrons_per_atom": 2.0, "centre_eV": null, "lower_mark_eV": null, "upper_mark_eV": -0.2}, "I 5p": {"electrons_per_atom": 5.2, "centre_eV": -4.14, "lower_mark_eV": -5.3, "upper_mark_eV": -3.2}}, "shares_within_0.3_eV_of_the_valence_band_top_percent": {"Ce 4f": 50, "Y 4d": 28, "Ce 5d": 9, "I 5p": 7, "the rest": 6}, "shares_within_0.3_eV_of_the_conduction_band_bottom_percent": {"Y 4d": 37, "Ce 4f": 31, "Ce 5d": 22, "I 5p": 5, "the rest": 4}, "shares_of_the_highest_filled_state_percent": {"Ce 4f": 67, "Y 4d": 23, "I 5p": 2, "the rest": 8}, "shares_of_the_lowest_empty_state_percent": {"Y 4d": 53, "Ce 5d": 34, "I 5p": 7, "the rest": 5}}, "structure": {"cell": {"a": 16.79, "b": 4.129, "c": 10.511, "beta": 111.85}, "sites": [["Ce", "2a", 0, 0, 0], ["Y", "4i", 0.352, 0, 0.6991], ["I", "4i", 0.0168, 0, 0.3205], ["I", "4i", 0.2973, 0, 0.3719], ["I", "4i", 0.3477, 0, 0.9841]], "relaxed_in": "r²SCAN+rVV10", "starting_structure": "a calculated one from the Alexandria database"}, "ground_state": {"method": "r²SCAN+rVV10", "program": "our DFT code", "energy_above_hull_meV_per_atom": 39, "magnetic_order": "antiferromagnetic"}, "notes_on_the_results": {"notes": ["Part of Ce 5d lies far down, among the s bands, which pull its lower mark down to −8.9 eV, and can pull its centre too, which comes out at −2.70 eV, so neither is given as a value.", "Part of Y 4d lies far down, among the s bands, which pull its lower mark down to −9.9 eV, and can pull its centre too, which comes out at −3.31 eV, so neither is given as a value.", "Energies are from the valence-band top, and states are counted down to −12 eV, or −17 for Ce 5d, Y 4d and I 5p. A shell may have gaps between its marks, so its centre is a mean and needn't be a level. Weight in a distant band can pull a mark far out, and the centre too."]}, "run_times": {"this_property": ["Our DFT code, r²SCAN+rVV10 single point with density of states (18 atoms, 63 k-points, 336-point k-mesh for the density of states, spin-polarised): 6.0 min on 16 vCPUs (Intel Xeon)."]}}